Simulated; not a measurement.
{"formula": "AgAl5Se8", "space_group": "P-42m", "property": "Raman spectrum", "method": {"name": "harmonic modes at Γ, from force constants by displacements in r²SCAN+rVV10, and Born charges and Raman tensors by perturbation theory in r²SCAN, with Placzek's formula for a powder's areas at 532 nm and 300 K, off resonance", "program": "The DFT code, with our own scripts for the modes, their symmetries and their areas", "known_error": "In our tests on 40 insulators, half of 110 measured Raman lines were met within 1.4%, and nine in ten within 7%; the line of largest area was the one that is measured strongest in 8 of 10 crystals (whose spectra we took from memory), and no efficiency was set against a measured one."}, "notes": ["Strongest means of largest area. Widths aren't calculated, and a narrow line may stand taller.", "Only a few kinds of bond are examined in naming a mode's motion, so it may also stretch others.", "Polar modes are given at their transverse frequencies, with only the Raman area that is scattered within about 15 cm⁻¹ of those. Their longitudinal and oblique waves scatter at other frequencies, and are left out of the lines, the total and the shares.", "Stability away from Γ wasn't calculated.", "The remaining notes are on the crystal's structure and ground state.", "r²SCAN+rVV10 puts Cu's and Ag's filled d levels too high, so such a compound's gap is typically 0.6 to 1.1 eV too narrow, and can close."], "caution": "Some of these results are doubtful; see the notes after them.", "structure": {"cell": {"a": 5.447, "c": 11.552}, "sites": [["Ag", "1a", 0, 0, 0], ["Al", "1b", 0.5, 0.5, 0.5], ["Al", "4m", 0, 0.5, 0.2562], ["Se", "4n", 0.2362, 0.2362, 0.3885], ["Se", "4n", 0.2689, 0.2689, 0.8611]], "relaxed_in": "r²SCAN+rVV10", "starting_structure": "a calculated one, made by putting other elements into a structure from the Materials Project or the Crystallography Open Database and relaxing it with the learned potential PET-OMat"}, "values": {"lines_allowed_by_symmetry": 25, "strongest_line_cm-1": 138, "strongest_line_percent_of_area": 27, "strongest_line_efficiency_1e-9_per_cm_per_sr": 740, "total_efficiency_1e-9_per_cm_per_sr": 2700, "lines": [{"frequency_cm-1": 41, "symmetry": "E", "area_percent_of_strongest": null, "kinetic_energy_and_motion": "Se 46%, Ag 46%"}, {"frequency_cm-1": 63, "symmetry": "B2", "area_percent_of_strongest": 12, "kinetic_energy_and_motion": "Ag 57%, Se 41%"}, {"frequency_cm-1": 71, "symmetry": "E", "area_percent_of_strongest": 1, "kinetic_energy_and_motion": "Se 66%, Al 24%"}, {"frequency_cm-1": 84, "symmetry": "A1", "area_percent_of_strongest": 50, "kinetic_energy_and_motion": "Se 87%"}, {"frequency_cm-1": 95, "symmetry": "E", "area_percent_of_strongest": 9, "kinetic_energy_and_motion": "Se 85%"}, {"frequency_cm-1": 102, "symmetry": "E", "area_percent_of_strongest": 2, "kinetic_energy_and_motion": "Se 83%"}, {"frequency_cm-1": 118, "symmetry": "B1", "area_percent_of_strongest": 3, "kinetic_energy_and_motion": "Se 72%, Al 28%"}, {"frequency_cm-1": 125, "symmetry": "E", "area_percent_of_strongest": 26, "kinetic_energy_and_motion": "Se 82%, Al 16%"}, {"frequency_cm-1": 132, "symmetry": "B2", "area_percent_of_strongest": 5, "kinetic_energy_and_motion": "Se 87%"}, {"frequency_cm-1": 138, "symmetry": "A1", "area_percent_of_strongest": 100, "kinetic_energy_and_motion": "Se 100%"}, {"frequency_cm-1": 153, "symmetry": "B2", "area_percent_of_strongest": 5, "kinetic_energy_and_motion": "Se 85%"}, {"frequency_cm-1": 160, "symmetry": "E", "area_percent_of_strongest": 16, "kinetic_energy_and_motion": "Se 74%, Ag 22%"}, {"frequency_cm-1": 178, "symmetry": "A1", "area_percent_of_strongest": 86, "kinetic_energy_and_motion": "Se 99%"}, {"frequency_cm-1": 188, "symmetry": "B2", "area_percent_of_strongest": "<1", "kinetic_energy_and_motion": "Se 82%, Ag 17%"}, {"frequency_cm-1": 205, "symmetry": "A1", "area_percent_of_strongest": 16, "kinetic_energy_and_motion": "Se 100%"}, {"frequency_cm-1": 207, "symmetry": "B1", "area_percent_of_strongest": 3, "kinetic_energy_and_motion": "Se 99%"}, {"frequency_cm-1": 274, "symmetry": "E", "area_percent_of_strongest": 3, "kinetic_energy_and_motion": "Al 71%, Se 29%; stretches Al–Se"}, {"frequency_cm-1": 306, "symmetry": "E", "area_percent_of_strongest": 2, "kinetic_energy_and_motion": "Al 81%, Se 19%; stretches Al–Se"}, {"frequency_cm-1": 332, "symmetry": "B1", "area_percent_of_strongest": "<1", "kinetic_energy_and_motion": "Al 71%, Se 29%; stretches Al–Se"}, {"frequency_cm-1": 342, "symmetry": "B2", "area_percent_of_strongest": 1, "kinetic_energy_and_motion": "Al 79%, Se 21%; stretches Al–Se"}, {"frequency_cm-1": 362, "symmetry": "E", "area_percent_of_strongest": "<1", "kinetic_energy_and_motion": "Al 76%, Se 24%; stretches Al–Se"}, {"frequency_cm-1": 373, "symmetry": "E", "area_percent_of_strongest": "<1", "kinetic_energy_and_motion": "Al 88%; stretches Al–Se"}, {"frequency_cm-1": 400, "symmetry": "E", "area_percent_of_strongest": "<1", "kinetic_energy_and_motion": "Al 92%; stretches Al–Se"}, {"frequency_cm-1": 410, "symmetry": "B2", "area_percent_of_strongest": "<1", "kinetic_energy_and_motion": "Al 89%; stretches Al–Se"}, {"frequency_cm-1": 429, "symmetry": "A1", "area_percent_of_strongest": 27, "kinetic_energy_and_motion": "Al 85%, Se 15%; stretches Al–Se"}], "optical_modes_by_where_symmetry_allows_them": {"Raman": "5A1 + 3B1", "Raman and infrared": "6B2 + 11E", "neither Raman nor infrared": "3A2"}, "mean_electronic_permittivity": 5.64}, "ground_state": {"method": "r²SCAN+rVV10", "program": "dft", "energy_above_hull_meV_per_atom": 14, "magnetic_order": "none"}, "notes_on_the_results": {"notes": ["Its lines under 50 cm⁻¹ aren't counted among the strongest, in the shares or in the efficiencies. They lie close to the laser's own line, and their areas go nearly as the inverse square of an unsure frequency. As calculated, and in percent of the strongest line above 50 cm⁻¹, the area is under 1 at 41 cm⁻¹.", "The line at 178 cm⁻¹ is 86% as strong as the strongest, so a small error could make them change places.", "In the vibration at 138 cm⁻¹, with the largest move of an atom taken as 0.1 Å, the first-order changes of length include +0.02 Å for Al–Se (2.36 to 2.46 Å long) and +0.07 Å for Ag–Se (2.62 Å long).", "For the three strongest lines above 50 cm⁻¹, the sites with at least 15% of the kinetic energy are: Se2 (64%) and Se1 (35%) in the A1 line at 138 cm⁻¹; Se1 (53%) and Se2 (46%) in the A1 line at 178 cm⁻¹; Se2 (58%) and Se1 (29%) in the A1 line at 84 cm⁻¹. An element's sites are numbered in the structure's order.", "With a least direct gap of only 2.09 eV in r²SCAN+rVV10, the Raman strengths are rough, and in our test a gap of 1.2 eV gave ZnO the wrong strongest line. They grow fast as a gap narrows, so any error in the gap shows in them, and a laser of 2.33 eV that is near the real gap, or above it, gives other strengths, by resonance."]}, "run_times": {"this_property": ["r²SCAN+rVV10 finite-difference Γ-point phonons with their ground state (14 atoms, 75 k-points): 98 s on 16 vCPUs (AMD EPYC).", "r²SCAN DFPT permittivity and Born charges with their ground state (14 atoms, 75 k-points, further k-points of its own for the field's response): 28 s on 16 vCPUs (AMD EPYC).", "r²SCAN DFPT Raman tensors and χ⁽²⁾ with their ground state (14 atoms, 50 k-points, 196-point k-mesh for the density and further k-points of its own for the field's response): 4.1 min on 16 vCPUs (AMD EPYC).", "Together these used 1.7 vCPU-hours."]}}